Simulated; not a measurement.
{"material": "amorphous Al₃O₃N", "defect": "Ga in place of Al", "method": "These results are calculated by density functional theory, in the hybrid HSE06 unless a key names another functional. The film is modelled by 6 periodic cells, with no surface, which were chosen from 12 for a low energy and a wide gap. First the learned potential PET-MAD-S 1.6 quenched them from the melt at about 60 K/ps, with springs to keep hot anions from pairing. r²SCAN then aged each by keeping whichever of over 100 local disturbances lowered it, and r²SCAN+rVV10 relaxed it to zero stress. Plain r²SCAN then relaxed its atoms once more. Each site is a random Al atom of a cell. The film only relaxes about the defect, and isn't melted or annealed with it, so an impurity that was there during growth may be bonded otherwise. Our plane-wave PAW DFT code relaxed each charge at fixed volume and spin, first in r²SCAN (500 eV) from distorted starts and from the neighbouring charges' structures, and then in HSE06 (450 eV) from the best of those, at the k-point (¼, ¼, ¼), with Γ too for the band edges. Spin–orbit coupling and zero-point motion are left out. Charged cells have Kumagai and Oba's correction, and vertical levels that of Gake et al., both in our own code, with the film's dielectric constants from perturbation theory in r²SCAN, at Γ in one to three of its cells.", "known_error": "In our tests, mostly on vacancies, H and main-group guests in oxides and nitrides, a site's thermodynamic level in HSE06 moved by 0.05 eV in VASP at the same structures (root mean square), by 0.2 in a cell four times as large, and by 0.2 with 60% more starts, which moved a mean of six sites by 0.1. Most hardly moved, and a few by 1 eV or more. Those starts moved HSE06's vertical levels by 0.4 eV, and formation energies in both HSE06 and r²SCAN by 0.2, apart from two sites in Si₃N₄. Where we compared them, HSE06's gaps of such cells lay from about 1.5 eV under measured ones (SiO₂ and AlN) to about 1 over (Nb₂O₅), so whether a level near an edge is in a real film's gap isn't settled.", "check_against_measurements": "We found no measured level of an identified defect in an amorphous nitride. In HSE06, eleven vertical levels in amorphous oxides were 0.9 eV from measured absorption, photoemission and detrapping energies (root mean square), which misses our bar of 0.6, though an absorption also has the attraction that these leave out. The error in a change was 1.2 eV, against 2.1 for predicting none. HSE06's thermodynamic levels in two silicate glasses failed against redox potentials in melts: under 80% of pairs were in order, and changes were worse than predicting none. A melt compensates each charge and these cells don't, and the errors follow the defect's charge, by about 1 eV for each unit.", "definitions": "A level is the Fermi level at which two relaxed charges are equal in energy, whatever barrier lies between them. A vertical level keeps the atoms of its first charge, and has no attraction between electron and hole. Each method's edges are its own highest filled and lowest empty levels of the same cell with nothing added. They can be tail states, and they and the film's own traps can lie on the miscoordinated atoms that a fast quench leaves. U is the level at which a charge gains an electron less that at which it loses one. It is given only at sites where every carrier is on or beside the defect, and the spin on the Ga changes in both steps with no bond between anions made or broken, so its mean needn't be the difference of the mean levels. A carrier counts as spread if under about half of it lies in a sphere of 15 atoms' volume. So small a cell can't hold a shallow, hydrogen-like state. A state with no unpaired electron is spin-restricted. Each method has its own state of each charge, which is the lowest that it found, except that one with a spread carrier has to be 0.7 eV lower to count, and one with a carrier trapped elsewhere 0.5 eV. Charges that weren't tried can be lower, as the film itself can trap further carriers. A bond is any contact within 0.45 Å of the covalent radii's sum that no third atom bridges at over 80°. Formation energies have the Fermi level at the method's own valence edge, and exchange atoms with α-Ga and fcc Al. They leave out what the glass itself gained, where undoing the defect shows a gain. If the Ga held all the change, its formal valence would be the charge plus 3. An atom's spin or share is that in its Voronoi cell.", "charges_tried": ["+1", "0", "−1", "−2"], "site": "2 of 6", "place_angstrom": [1.11, 5.94, 3.24], "bonds_of_the_Al_that_was_there_in_r2scan": "O at 1.81, O at 1.84, O at 1.85, N at 1.95, O at 2.27 Å", "the_host_cells_atoms_by_number_of_bonds_in_r2scan": {"Al": {"4": 33, "5": 14, "6": 1}, "N": {"4": 16}, "O": {"2": 1, "3": 46, "4": 1}}, "structure_before_relaxing_made_from_the_r2scan_host": {"lattice_angstrom": [[10.83, -0.021, -0.147], [-0.018, 10.621, 0.015], [-0.146, 0.015, 10.441]], "positions_angstrom": {"Al1": [10.69, 5.09, 6.1], "Al2": [5.33, 10.4, 3.78], "Al3": [3.83, 0.73, 1.38], "Al4": [0.95, 2.64, 6.53], "Al5": [10.08, 8.61, 6.7], "Al6": [8.13, 3.46, 7.27], "Al7": [7.91, 5.09, 4.01], "Al8": [6.47, 2.72, 2.48], "Al9": [2.58, 6.71, 5.22], "Al10": [0.28, -0.1, 8.35], "Al11": [0.52, 5.83, 0.44], "Al12": [1.4, 1.16, 0.45], "Al13": [2.4, 9.8, 6.02], "Al14": [5.52, 9.74, 6.76], "Al15": [6.26, 5.84, 8.37], "Al16": [10.57, 10.01, 4.4], "Al17": [7.61, 9.39, 5.25], "Al18": [5.13, 4.28, 5.08], "Al19": [6.81, 8.02, 2.64], "Al20": [9.78, 3.62, 1.84], "Al21": [5.9, 6.08, 0.78], "Al22": [2.0, 3.89, 9.03], "Al23": [5.61, 6.8, 5.37], "Al24": [7.56, 3.8, 10.16], "Al25": [9.07, 10.27, 0.11], "Al26": [6.55, 1.73, 5.51], "Al27": [9.34, 2.59, 4.32], "Al28": [3.84, 0.28, 8.81], "Al29": [3.45, 6.28, -0.08], "Al30": [4.07, 6.45, 3.14], "Al31": [4.03, 7.61, 7.81], "Al32": [8.48, 0.0, 2.88], "Al33": [1.47, 7.63, 7.89], "Al34": [8.14, 0.36, 7.85], "Al35": [9.42, 7.2, 4.07], "Al36": [9.36, 6.21, 8.26], "Al37": [2.45, 9.14, 3.05], "Al38": [1.61, 2.55, 3.37], "Al39": [6.6, 0.96, -0.03], "Al40": [2.16, 9.0, 0.1], "Al41": [8.26, 7.08, 0.03], "Al42": [3.68, 1.49, 5.9], "Al43": [5.14, 3.01, 8.13], "Al44": [5.31, 8.86, -0.07], "Al45": [10.78, 8.47, 1.59], "Al46": [10.2, 2.21, 9.25], "Al47": [3.98, 3.88, 2.24], "N48": [4.31, 5.56, 1.53], "N49": [4.08, 5.74, 4.91], "N50": [10.48, 0.5, 9.99], "N51": [4.77, 9.23, 8.45], "N52": [2.74, 0.24, 10.27], "N53": [6.61, 7.81, 0.82], "N54": [2.71, 8.03, 6.5], "N55": [2.49, 7.31, 3.38], "N56": [9.31, 8.7, 5.09], "N57": [7.06, 0.17, 6.4], "N58": [6.74, 4.03, 8.42], "N59": [4.36, 10.44, 5.41], "N60": [8.26, 3.55, 3.0], "N61": [5.06, 2.73, 6.18], "N62": [-0.16, 6.99, 7.38], "N63": [7.04, 9.61, 3.5], "O64": [1.22, 4.16, 7.43], "O65": [0.57, 9.86, 6.54], "O66": [10.7, 7.27, 2.91], "O67": [7.95, 6.73, 3.15], "O68": [5.43, 3.91, 3.37], "O69": [5.04, 6.16, 9.61], "O70": [2.9, 0.61, 7.28], "O71": [1.05, 7.47, 0.61], "O72": [1.55, 9.93, 4.37], "O73": [9.31, 0.78, 4.34], "O74": [8.66, 2.04, 8.21], "O75": [3.65, 3.57, 8.73], "O76": [5.44, 7.45, 3.58], "O77": [5.31, 1.39, 8.89], "O78": [1.87, 5.15, 10.28], "O79": [1.11, 5.73, 5.05], "O80": [7.54, -0.07, 9.43], "O81": [1.16, 2.73, -0.46], "O82": [10.95, 5.01, 1.82], "O83": [4.59, 2.29, 1.76], "O84": [6.26, 1.41, 3.76], "O85": [10.7, 2.56, 2.94], "O86": [9.31, 8.52, 0.47], "O87": [3.93, 10.11, 2.73], "O88": [5.23, 6.51, 7.14], "O89": [6.66, 5.3, 5.25], "O90": [7.48, 5.35, 0.52], "O91": [7.72, 6.85, 8.64], "O92": [2.14, 1.5, 2.04], "O93": [9.98, 9.72, 2.68], "O94": [10.52, 3.32, 5.43], "O95": [9.37, 5.64, 4.89], "O96": [2.41, 4.09, 3.03], "O97": [6.35, 8.34, 5.93], "O98": [9.41, 3.28, 0.08], "O99": [9.66, 6.06, 9.97], "O100": [9.35, 4.68, 7.42], "O101": [9.41, 9.77, 7.85], "O102": [1.44, 9.54, 1.67], "O103": [2.12, 2.13, 5.17], "O104": [2.76, 6.8, 8.72], "O105": [6.78, 2.63, 0.64], "O106": [5.39, 10.5, 0.67], "O107": [8.13, 0.56, 1.3], "O108": [7.92, 2.83, 5.64], "O109": [3.71, 8.1, 0.36], "O110": [0.3, 1.59, 7.77], "O111": [1.25, 9.09, 8.89], "Ga112": [1.11, 5.94, 3.24]}}, "gap_in_hse06_ev": 4.77, "gap_in_r2scan_ev": 3.84, "levels": [{"charges": "+1/0", "above_valence_edge_in_hse06_ev": 1.43, "below_conduction_edge_in_hse06_ev": 3.33, "above_valence_edge_in_r2scan_ev": 0.84, "notes_on_hse06": ["Here a carrier lies mainly on the film's atoms beyond the defect's first neighbours at charge +1, in a trap that the film has anyway or that the defect made."]}, {"charges": "0/−1", "above_valence_edge_in_hse06_ev": 4.94, "below_conduction_edge_in_hse06_ev": -0.18, "above_valence_edge_in_r2scan_ev": 4.17, "notes_on_hse06": ["Here it lies above the conduction edge, so charge −1 is at best metastable."]}, {"charges": "−1/−2", "above_valence_edge_in_hse06_ev": 3.65, "below_conduction_edge_in_hse06_ev": 1.11, "above_valence_edge_in_r2scan_ev": 2.99}, {"charges": "0/−2", "above_valence_edge_in_hse06_ev": 4.3, "below_conduction_edge_in_hse06_ev": 0.47, "above_valence_edge_in_r2scan_ev": 3.58}], "vertical_levels": [{"from_charge": "−1", "to_charge": "0", "above_valence_edge_in_hse06_ev": 3.29, "below_conduction_edge_in_hse06_ev": 1.47}, {"from_charge": "−2", "to_charge": "−1", "above_valence_edge_in_hse06_ev": 1.42, "below_conduction_edge_in_hse06_ev": 3.35}], "u_by_charge_in_hse06_ev": {"−1": -1.29}, "states_in_hse06": [{"charge": "+1", "unpaired_electrons": 1, "carriers": "some trapped elsewhere in the film", "lowest_of_the_charges_tried_at_fermi_levels": "below 1.43 eV", "formation_energy_in_r2scan_ev": 1.75, "correction_included_in_hse06_ev": 0.27, "bonds_of_the_added_Ga": "O at 1.89, O at 1.91, O at 1.95, N at 2.02, O at 2.18 Å", "atoms_with_most_spin": [{"atom": "N49", "spin": 0.83, "from_the_added_atom_angstrom": 3.5, "bonds": "Al at 1.82, Al at 1.83, Al at 1.90 Å"}], "other_minima": [{"uncorrected_energy_over_this_in_hse06_ev": 1.0, "unpaired_electrons": 1}], "unpaired_electrons_tried_in_either_method": [1], "starts": {"HSE06": 3, "r²SCAN": 8}, "largest_force_ev_per_angstrom": 0.026, "relaxed_positions_of_atoms_that_moved_over_0.15_angstrom": {"Al12": [1.38, 1.0, 0.51], "Al15": [6.38, 5.85, 8.2], "Al22": [1.91, 3.71, 8.99], "Al23": [5.59, 6.82, 5.21], "Al29": [3.64, 5.53, -0.56], "Al30": [3.96, 7.07, 2.23], "N48": [4.3, 5.49, 1.26], "N49": [4.06, 5.7, 5.17], "O64": [1.3, 4.0, 7.37], "O65": [0.65, 9.77, 6.7], "O69": [5.18, 6.18, 9.45], "O75": [3.7, 3.91, 8.93], "O76": [5.35, 7.33, 3.37], "O78": [1.74, 5.05, 10.09], "O81": [1.18, 2.57, -0.45], "O109": [3.84, 8.21, 0.77]}}, {"charge": "0", "unpaired_electrons": 0, "lowest_of_the_charges_tried_at_fermi_levels": "above 1.43 eV and below 4.30 eV", "formation_energy_in_r2scan_ev": 2.59, "bonds_of_the_added_Ga": "O at 1.90, O at 1.91, O at 1.93, N at 1.98, O at 2.27 Å", "unpaired_electrons_tried_in_either_method": [0], "starts": {"HSE06": 1, "r²SCAN": 9}, "largest_force_ev_per_angstrom": 0.011}, {"charge": "−1", "unpaired_electrons": 1, "carriers": "on or beside the defect", "formation_energy_in_r2scan_ev": 6.76, "correction_included_in_hse06_ev": 0.16, "bonds_of_the_added_Ga": "O at 1.95, O at 1.98, O at 2.10, N at 2.13 Å", "atoms_with_most_spin": [{"atom": "Ga112", "spin": 0.42}, {"atom": "N55", "spin": 0.14, "from_the_added_atom_angstrom": 2.1, "bonds": "Al at 1.80, Al at 1.81, Al at 1.88, Ga at 2.13 Å"}, {"atom": "O82", "spin": 0.1, "from_the_added_atom_angstrom": 2.1, "bonds": "Al at 1.73, Al at 1.75, Ga at 2.10 Å"}], "unpaired_electrons_tried_in_either_method": [1], "starts": {"HSE06": 1, "r²SCAN": 12}, "largest_force_ev_per_angstrom": 0.008, "relaxed_positions_of_atoms_that_moved_over_0.15_angstrom": {"Al37": [2.45, 9.31, 3.09], "N55": [2.64, 7.58, 3.55], "O82": [10.73, 4.97, 1.77], "O96": [2.6, 3.84, 3.18], "Ga112": [1.26, 6.01, 3.16]}}, {"charge": "−2", "unpaired_electrons": 0, "carriers": "on or beside the defect", "lowest_of_the_charges_tried_at_fermi_levels": "above 4.30 eV", "formation_energy_in_r2scan_ev": 9.75, "correction_included_in_hse06_ev": 0.47, "bonds_of_the_added_Ga": "N at 1.94, O at 1.97, O at 2.11, Al at 2.48, Al at 2.83 Å", "unpaired_electrons_tried_in_either_method": [0, 2], "starts": {"HSE06": 1, "r²SCAN": 27}, "largest_force_ev_per_angstrom": 0.042, "relaxed_positions_of_atoms_that_moved_over_0.15_angstrom": {"Al2": [5.1, 9.64, 3.75], "Al7": [7.83, 4.92, 4.25], "Al8": [6.72, 2.78, 2.43], "Al16": [10.4, 10.01, 4.17], "Al23": [5.91, 6.66, 5.43], "Al26": [6.64, 1.7, 5.36], "Al30": [4.03, 6.63, 3.04], "Al32": [8.17, 0.22, 2.93], "Al35": [9.22, 7.18, 3.9], "Al37": [2.25, 9.26, 3.06], "Al41": [8.33, 7.11, 0.22], "Al45": [10.45, 8.48, 1.53], "Al47": [4.18, 3.85, 2.3], "N49": [4.31, 5.89, 4.77], "N55": [2.46, 7.47, 3.47], "N59": [4.3, 10.28, 5.36], "N60": [8.4, 3.64, 3.0], "O65": [0.71, 9.67, 6.76], "O66": [8.82, 7.37, 2.13], "O67": [7.26, 6.67, 3.9], "O68": [5.7, 3.94, 3.36], "O71": [0.95, 7.47, 0.84], "O72": [1.37, 9.97, 4.42], "O76": [5.16, 7.95, 3.17], "O79": [1.21, 5.77, 5.18], "O80": [7.53, 0.08, 9.37], "O84": [6.81, 1.46, 3.6], "O86": [9.34, 8.67, 0.11], "O87": [3.74, 10.16, 2.73], "O89": [6.67, 4.99, 5.61], "O93": [9.76, 9.81, 2.54], "O96": [2.88, 3.79, 3.4], "O102": [1.23, 9.6, 1.68], "O111": [1.18, 9.02, 9.06], "Ga112": [0.73, 6.6, 3.46]}}]}